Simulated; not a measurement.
{"formula": "LiTbW2O8", "space_group": "P2/c", "property": "band gap", "method": {"name": "HSE06, without phonons or spin–orbit coupling, but for the values that name the coupling", "program": "our DFT code"}, "notes": ["Real 4f levels can lie within the gap, and absorb light below it.", "Coordinates of k are in the reciprocal axes of the conventional cell.", "The remaining notes are on the crystal's structure and ground state.", "Tb is calculated as trivalent, with its 4f electrons held in the core, so their moment and levels are left out. Its PAW file is pslibrary's, regenerated with an added f projector that was set by agreement with VASP.", "The ground state's values with spin–orbit coupling are our DFT code's without it, plus the changes that VASP finds in r²SCAN, since our DFT code can't add it with our PAW files that hold 4f electrons in the core."], "values": {"band_gap_eV": 5.11, "gap_type": "indirect", "valence_top_at": "zone-boundary point k = (0.5, 0, 0)", "conduction_bottom_at": "zone-boundary point k = (0, 0.5, 0)", "least_direct_gap_eV": 5.2, "least_direct_gap_at": "zone-boundary point k = (0, 0.5, 0)", "band_gap_with_spin_orbit_eV": 5.07, "least_direct_gap_with_spin_orbit_eV": 5.16}, "structure": {"cell": {"a": 4.991, "b": 5.835, "c": 10.866, "beta": 112.84}, "sites": [["Li", "2e", 0, 0.2485, 0.25], ["Tb", "2f", 0.5, 0.7994, 0.25], ["W", "4g", 0.2658, 0.3181, 0.0192], ["O", "4g", 0.1407, 0.3907, 0.5939], ["O", "4g", 0.2248, 0.1286, 0.1384], ["O", "4g", 0.2917, 0.1271, 0.8963], ["O", "4g", 0.3596, 0.4201, 0.3847]], "relaxed_in": "r²SCAN", "starting_structure": "a calculated one from the Materials Project"}, "ground_state": {"method": "r²SCAN", "program": "our DFT code", "energy_above_hull_meV_per_atom": 0, "band_gap_eV": 4.05, "band_gap_with_spin_orbit_eV": 4.0, "magnetic_order_without_4f_moments": "none"}, "notes_on_the_results": {"notes": ["The gap with spin–orbit coupling is HSE06's, less the 0.04 eV that the coupling takes from the gap in VASP's r²SCAN on this structure. That is only an estimate. The least direct gap with it is estimated in the same way. The coupling can't be added in our DFT code, since our PAW files with 4f electrons in the core are only scalar-relativistic.", "The remaining notes are on the crystal's structure and ground state.", "Tb's filled 4f level can really lie above the anions' bands, and narrow the gap greatly. Tb₂O₃'s measured optical gap is 3.8 eV (quoted by Gillen et al., arXiv:1208.0503), while in our test HSE06 gave 5.1 with Tb's 4f shell frozen."], "on_the_method": {"known_error": "In our tests on 35 oxides of early transition metals to which it gave over 4 eV, HSE06's gap was always wider than the measured one, mostly an edge of absorption, by 1.0 eV on average."}}, "run_times": {"this_property": ["Our DFT code, HSE06 single point with band energies (24 atoms, 24 k-points, bands at 4 k-points): 1.9 min on 16 vCPUs (Intel Xeon)."]}}